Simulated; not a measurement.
{"formula": "Pr3Ni", "space_group": "Pnma", "property": "Bader charges", "method": {"name": "r²SCAN, with Bader's analysis of the density", "program": "our DFT code", "known_error": "In our tests on ten compounds of lanthanides with 4f in the core, our DFT code's charge on the lanthanide was 0.03 to 0.08 e higher than VASP's, and no other element's differed by more."}, "notes": ["Sites are numbered by element in the order of the structure's list, and are given only where an element's atoms differ by 0.05 e or more.", "A Bader charge is not an oxidation state: in a salt it's usually smaller, and in an alloy it also counts how the atoms share the space.", "Our own script averages the atoms' charges, and gives any maximum of the density on a bond between two like atoms of a non-metal or metalloid to those atoms.", "Electrons between the atoms, as in an electride, count as an atom's unless the density has a maximum there.", "The remaining notes are on the crystal's structure and ground state.", "Pr is calculated as trivalent, with its 4f electrons held in the core, so their moment and levels are left out. Its PAW file is pslibrary's, regenerated with an added f projector that was set by agreement with VASP."], "caution": "The crystal's structure or ground state is in some doubt; see the notes after the results.", "structure": {"cell": {"a": 7.067, "b": 10.141, "c": 6.609}, "sites": [["Pr", "4c", 0.0351, 0.25, 0.1454], ["Pr", "8d", 0.1714, 0.0683, 0.6778], ["Ni", "4c", 0.3856, 0.25, 0.935]], "relaxed_in": "r²SCAN", "starting_structure": "a calculated one from the Materials Project"}, "values": {"mean_charges_e": {"Pr": 0.59, "Ni": -1.77}, "charges_of_unlike_sites_e": {"Pr1": 0.67, "Pr2": 0.55}, "mean_basin_volumes_Å3": {"Pr": 30.4, "Ni": 27.2}}, "ground_state": {"method": "r²SCAN", "program": "our DFT code", "energy_above_hull_meV_per_atom": 0, "magnetic_order_without_4f_moments": "ferromagnetic", "kind_of_order_is_decided_in_this_method": false}, "notes_on_the_results": {"notes": ["The remaining notes are on the crystal's structure and ground state.", "The magnetic order is undecided, since a rougher run with opposed spins, which are slight within the atomic spheres, ended near or below parallel spins and wasn't followed up. DFT often gives a metal weak moments, outside its 4f shells, that the real one lacks, so this one's may not be real."]}, "run_times": {"this_property": ["Our DFT code, r²SCAN single point with Bader charges (16 atoms, 200 k-points, spin-polarised): 2.1 min on 16 vCPUs (AMD EPYC)."]}}